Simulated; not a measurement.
{"formula": "Cr3Ni5", "space_group": "Cmmm", "property": "orbital make-up of the electronic states", "method": {"name": "r²SCAN, with Löwdin's projections of the states", "program": "our DFT code", "known_error": "In our tests on 61 crystals, our DFT code and VASP agreed within 0.05 eV on a centre and 1 point on a share nine times in ten, but another choice of orbitals often changes a share by 10 to 60% of itself, and typically moves a centre by 0.1 eV, or by 0.3 for an early metal's d and 0.7 for a metal's p."}, "notes": ["Our DFT code projects the states on free atoms' orbitals, made orthogonal by Löwdin's method, and our own script averages over energy, so counts and shares are approximate.", "A shell's centre is the mean energy of the middle 80% of its filled states, over all its element's atoms, and its marks are the means around their 10% and 90% points. Its count includes its share of the bonds, so a formally empty shell has one too.", "Energies are from the Fermi level, and states are counted down to −12 eV, or −17 for Cr 3d. A shell may have gaps between its marks, so its centre is a mean and needn't be a level. Weight in a distant band can pull a mark far out, and the centre too.", "Densities of states are of both spins, and are converged to about 5%, except beside narrow peaks and in dips. Those at the Fermi level are averaged over about 0.1 eV, so beside a steep edge they take in its tail.", "The rest of the states lies in shells that aren't named, such as most elements' outer s, or in no orbital, as between the atoms. Most metals' empty p shells aren't projected on, so their neighbours' counts and shares take in part of that weight.", "The remaining notes are on the crystal's structure and ground state.", "r²SCAN puts the magnetic metals Cr, Fe and Co too low in energy beside many of their compounds, so one that has been made can seem unstable, most of all where that element is among its competing phases.", "r²SCAN can give a metal moments that are too large, or that the real one lacks, and can choose the wrong order.", "r²SCAN's large moments on Cr made several metals' volumes over 5% too large in our tests."], "values": {"filled_shells": {"Cr 3d": {"electrons_per_atom": 5.1, "centre_eV": -2.05, "lower_mark_eV": -4.3, "upper_mark_eV": -0.4}, "Ni 3d": {"electrons_per_atom": 8.8, "centre_eV": -2.17, "lower_mark_eV": -3.8, "upper_mark_eV": -0.7}}, "states_at_the_fermi_level_per_eV_per_atom": 0.95, "mean_states_per_eV_per_atom_in_ranges_from_the_fermi_level": {"−1.5 to 0 eV": 1.76, "−0.3 to 0 eV": 1.11, "0 to 0.3 eV": 0.91, "0 to 1.5 eV": 0.47}, "shares_at_the_fermi_level_percent": {"Ni 3d": 52, "Cr 3d": 38, "the rest": 10}, "states_at_the_fermi_level_per_eV_per_atom_of_its_element": {"Cr 3d": 0.96, "Ni 3d": 0.79}}, "structure": {"cell": {"a": 7.112, "b": 7.225, "c": 3.537}, "sites": [["Cr", "2a", 0, 0, 0], ["Cr", "4h", 0.252, 0, 0.5], ["Ni", "2b", 0.5, 0, 0], ["Ni", "4e", 0.25, 0.25, 0], ["Ni", "4j", 0, 0.2538, 0.5]], "relaxed_in": "r²SCAN", "starting_structure": "a calculated one from the Alexandria database"}, "ground_state": {"method": "r²SCAN", "program": "our DFT code", "energy_above_hull_meV_per_atom": 34, "magnetic_order": "ferrimagnetic"}, "notes_on_the_results": {"notes": ["Within 1.5 eV of the Fermi level the density of states, per eV and atom and averaged over about 0.1 eV, is highest (2.41) at the lower end of that range. Within 1.5 eV of the Fermi level it is lowest (0.17) at +1.00 eV."]}, "run_times": {"this_property": ["Our DFT code, r²SCAN single point with density of states (8 atoms, 490 k-points, 3,211-point k-mesh for the density of states, spin-polarised): 45 s on 16 vCPUs (AMD EPYC)."]}}